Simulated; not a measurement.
{"material": "amorphous Si₅₈Ge₃₃B₉ oxide", "family": "silicate glasses and oxynitrides", "design": {"base": "Si", "second": "Ge", "second_percent": 33, "third": "B", "third_percent": 9, "fourth": null, "fourth_percent": 0, "nitrogen": 0}, "nominal_atomic_percent": {"B": 3.05, "Ge": 11.17, "O": 66.16, "Si": 19.63}, "method": "The learned potential PET-MAD-S 1.6 cooled 6 melts of about 102 atoms (starting temperature 4200 to 4500 K) at 110 to 120 K/ps, with its pressure corrected to DFT's, to 45% of their starting temperature, and then to 300 K in a few ps. r²SCAN+rVV10 then relaxed each glass's atoms and volume at 0 K. Springs kept the hot anions from pairing. So fast a quench leaves more disorder than a real glass has, and the composition may really crystallise or unmix. VASP then calculated the cells in r²SCAN+rVV10 at one k-point, without spin. A cell counts as relaxed if no force is over 0.15 eV/Å. A learned potential proposes how the ions follow a strain or a field, and directions in which it slides are pinned. That can leave one cell's modulus a fifth too high. The moduli are Voigt's averages, an upper bound. Neighbours are counted within 1.32 times the cation's usual distance to its three nearest anions, and their means are over the cations. The mean bond length averages each kind of bond's median. The formation energy is from the elements' crystals and molecules, whose runs had their own cutoff and k-meshes, with no correction. The electrons' responses are plain r²SCAN's. The spectrum is of independent electrons on a finer mesh, with the empty bands raised by HSE06's shift. Tauc's line is fitted where α is 30,000 to 200,000 per cm, and no gap is given where it ends well below the cells' lowest transitions. The index is at 633 nm, from ε∞ in a finite field, with that spectrum's dispersion.", "check_against_measurements": {"summary": "Against measurements on dense films and bulk glasses of oxides and oxynitrides, this method's mean error, and its root-mean-square error in a change, were: density 1% low and 5% (45 cases); Young's modulus 18% low and 21% (29 cases); index 1% high and 3% (34 cases); dielectric constant κ 3% low and 37% (76 cases); Tauc gap 13% low and 23% (31 cases, and 1 with no value). Over amorphous materials of all sorts, they were 1% high and 2% for 50 bond lengths, and 1% high and 13% for 53 coordination numbers. No formation energy or thermal conductivity was compared.", "properties": {"density": {"bar": "met", "least_change_taken_as_resolved": "12%"}, "Young's modulus": {"bar": "missed, with an error in a change of 21% (23% among films), against a bar of 11% and 64% for predicting no change", "least_change_taken_as_resolved": "26%"}, "refractive index": {"bar": "missed, with an error in a change of 4.1% among films, against a bar of 3.5% and 19% for predicting no change", "least_change_taken_as_resolved": "7%"}, "dielectric constant κ": {"bar": "missed, with an error in a change of 37% (45% among films), against a bar of 15% and 90% for predicting no change", "least_change_taken_as_resolved": "57%"}, "Tauc gap": {"bar": "missed, with an error in a change of 23%, against a bar of 9% and 39% for predicting no change", "least_change_taken_as_resolved": "26%"}, "mean bond length": {"bar": "missed, with an error in a change of 2.7% among films, against a bar of 2% and 22% for predicting no change", "least_change_taken_as_resolved": "4%"}, "mean coordination number": {"bar": "missed, with an error in a change of 13% (15% among films), against a bar of 10% and 69% for predicting no change", "least_change_taken_as_resolved": "17%"}}}, "density_g_per_cm3": {"mean": 2.673, "standard_error": 0.038, "cells": 6}, "youngs_modulus_gpa": {"mean": 54.212, "standard_error": 2.636, "cells": 6}, "refractive_index": {"mean": 1.506, "standard_error": 0.006, "cells": 4}, "static_dielectric_constant": {"mean": 4.261, "standard_error": 0.09, "cells": 4}, "tauc_gap_ev": {"mean": 5.87, "standard_error": 0.324, "cells": 4}, "mean_coordination": {"mean": 3.932, "standard_error": 0.023, "cells": 6}, "mean_bond_length_angstrom": {"mean": 1.646, "standard_error": 0.004, "cells": 6}, "formation_energy_ev_per_atom": {"mean": -2.505, "standard_error": 0.007, "cells": 6}, "reuss_lower_bound_on_youngs_modulus_gpa": 41.382, "neighbours": {"B": {"O": {"number": 3.056, "median_distance_angstrom": 1.373}}, "Ge": {"O": {"number": 4.044, "median_distance_angstrom": 1.745}}, "O": {"B": {"number": 0.136, "median_distance_angstrom": 1.373}, "Ge": {"number": 0.682, "median_distance_angstrom": 1.745}, "Si": {"number": 1.191, "median_distance_angstrom": 1.621}}, "Si": {"O": {"number": 4.0, "median_distance_angstrom": 1.621}}}, "spectrum": {"note": "Near and below the gap it includes the defect states that so fast a quench leaves.", "photon_energy_ev": [4.9, 5.4, 5.9, 6.4, 6.9, 7.4, 7.9, 8.4, 8.9], "epsilon_2": [0.003, 0.003, 0.02, 0.061, 0.16, 0.381, 0.559, 0.77, 0.779]}, "notes_on_the_results": {"remarks": ["HSE06's highest filled and lowest empty levels at Γ, which may be a defect's, lie 6.18, 4.39, 5.97, 4.78 eV apart in the cells. It puts the six levels on each side of the gap 1.35 eV further apart, on average, than r²SCAN does.", "Tauc's line is fitted to the cells' mean r²SCAN spectrum of independent electrons, raised by that much, where α is 30,000 to 200,000 cm⁻¹. α first reaches 10,000 cm⁻¹ at 6.35 eV and 100,000 cm⁻¹ at 7.60 eV.", "The cells' own indices are 1.497, 1.522, 1.496, 1.508, and those cells' mean density is 2.657 g/cm³."]}, "run_times": ["melt and quench on the learned potential PET-MAD-S 1.6 (with VASP's single points, to correct its pressure), 6 runs (98 to 103 atoms): 6,234 to 13,692 s each on 4 vCPUs (AMD EPYC).", "r²SCAN+rVV10 relaxation in VASP, 6 runs (98 to 103 atoms): 489 to 1,273 s each on 16 vCPUs (AMD EPYC, Intel Xeon).", "r²SCAN response to a field in VASP, 4 runs (101 to 103 atoms): 1,903 to 2,967 s each on 16 vCPUs (AMD EPYC).", "r²SCAN+rVV10 force constants in VASP, 4 runs (101 to 103 atoms): 1,482 to 2,052 s each on 16 vCPUs (AMD EPYC, Intel Xeon).", "r²SCAN+rVV10 elastic constants in VASP, 6 runs (98 to 103 atoms): 1,487 to 3,022 s each on 16 vCPUs (AMD EPYC, Intel Xeon).", "HSE06 levels in VASP, 4 runs (101 to 103 atoms): 229 to 352 s each on 16 vCPUs (AMD EPYC).", "r²SCAN optical spectrum in VASP, 4 runs (101 to 103 atoms): 828 to 1,166 s each on 16 vCPUs (AMD EPYC).", "r²SCAN response to a field in VASP (again, by damped steps, as the Born charges had missed their sum rule), 2 runs (101 to 103 atoms): 3,317 to 3,344 s each on 16 vCPUs (AMD EPYC)."]}